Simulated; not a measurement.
{"material": "amorphous Hf₈₁Si₁₉ oxynitride with 28% N", "family": "amorphous high-κ oxides", "design": {"base": "Hf", "second": "Si", "second_percent": 19, "third": null, "third_percent": 0, "fourth": null, "fourth_percent": 0, "nitrogen": 28}, "nominal_atomic_percent": {"Hf": 29.41, "N": 17.83, "O": 45.86, "Si": 6.9}, "method": "One cell of this glass, which learned potentials quenched from the melt and DFT then relaxed. One cell's values scatter about the glass's. Springs kept the hot anions from pairing. So fast a quench leaves more disorder than a real glass has, and the composition may really crystallise or unmix. VASP then calculated the cells in r²SCAN+rVV10 at one k-point, without spin. A cell counts as relaxed if no force is over 0.15 eV/Å. A learned potential proposes how the ions follow a strain or a field, and directions in which it slides are pinned. That can leave one cell's modulus a fifth too high. The moduli are Voigt's averages, an upper bound. Neighbours are counted within 1.32 times the cation's usual distance to its three nearest anions, and their means are over the cations. The mean bond length averages each kind of bond's median. The formation energy is from the elements' crystals and molecules, whose runs had their own cutoff and k-meshes, with no correction. The electrons' responses are plain r²SCAN's. The spectrum is of independent electrons on a finer mesh, with the empty bands raised by HSE06's shift. Tauc's line is fitted where α is 30,000 to 200,000 per cm, and no gap is given where it ends well below the cells' lowest transitions. The index is at 633 nm, from ε∞ in a finite field, with that spectrum's dispersion.", "check_against_measurements": {"summary": "Against measurements on dense films and bulk glasses of oxides and oxynitrides, this method's mean error, and its root-mean-square error in a change, were: density 1% low and 5% (45 cases); Young's modulus 18% low and 21% (29 cases); index 1% high and 3% (34 cases); dielectric constant κ 3% low and 37% (76 cases); Tauc gap 13% low and 23% (31 cases, and 1 with no value). Over amorphous materials of all sorts, they were 1% high and 2% for 50 bond lengths, and 1% high and 13% for 53 coordination numbers. No formation energy or thermal conductivity was compared.", "properties": {"density": {"bar": "met", "least_change_taken_as_resolved": "12%"}, "Young's modulus": {"bar": "missed, with an error in a change of 21% (23% among films), against a bar of 11% and 64% for predicting no change", "least_change_taken_as_resolved": "26%"}, "refractive index": {"bar": "missed, with an error in a change of 4.1% among films, against a bar of 3.5% and 19% for predicting no change", "least_change_taken_as_resolved": "7%"}, "dielectric constant κ": {"bar": "missed, with an error in a change of 37% (45% among films), against a bar of 15% and 90% for predicting no change", "least_change_taken_as_resolved": "57%"}, "Tauc gap": {"bar": "missed, with an error in a change of 23%, against a bar of 9% and 39% for predicting no change", "least_change_taken_as_resolved": "26%"}, "mean bond length": {"bar": "missed, with an error in a change of 2.7% among films, against a bar of 2% and 22% for predicting no change", "least_change_taken_as_resolved": "4%"}, "mean coordination number": {"bar": "missed, with an error in a change of 13% (15% among films), against a bar of 10% and 69% for predicting no change", "least_change_taken_as_resolved": "17%"}}}, "atoms_in_the_cell": {"Hf": 30, "N": 18, "O": 47, "Si": 7}, "density_g_per_cm3": 8.594, "youngs_modulus_gpa": 158.884, "mean_coordination": 5.811, "mean_bond_length_angstrom": 2.074, "formation_energy_ev_per_atom": -2.976, "bulk_modulus_gpa": 130.765, "shear_modulus_gpa": 61.227, "failures": [], "structure_from_the_learned_potential": {"cubic_cell_side_angstrom": 10.841, "positions_angstrom": {"Hf": [[9.074, 5.411, 7.305], [3.143, 6.039, 0.849], [5.725, 2.908, 3.888], [0.671, 6.687, 5.972], [6.299, 8.237, 7.461], [5.213, 0.399, 8.534], [1.654, 9.183, 3.857], [9.852, 0.799, 3.551], [0.07, 2.466, 6.9], [2.037, 1.545, 4.166], [1.93, 10.764, 1.201], [3.355, 9.387, 6.497], [0.773, 7.685, 9.604], [4.59, 10.268, 3.389], [3.854, 6.514, 4.621], [3.889, 8.675, 9.797], [9.343, 3.842, 4.329], [8.267, 8.762, 3.153], [3.055, 6.103, 7.999], [8.605, 1.334, 8.686], [9.86, 9.464, 6.682], [4.605, 1.47, 0.603], [6.622, 9.932, 0.195], [7.597, 3.482, 1.392], [7.032, 0.016, 5.497], [1.997, 3.179, 10.112], [7.063, 3.028, 6.794], [1.182, 10.792, 8.94], [6.176, 6.773, 1.785], [6.848, 5.394, 9.511]], "N": [[2.668, 6.876, 9.853], [10.748, 2.171, 4.816], [5.944, 9.337, 9.182], [7.309, 8.39, 1.413], [9.314, 2.584, 2.568], [6.946, 1.05, 7.479], [0.827, 0.082, 2.993], [3.142, 10.435, 8.214], [9.007, 3.062, 7.509], [8.923, 10.257, 4.692], [8.807, 5.02, 9.29], [9.138, 1.998, 0.035], [4.86, 3.191, 6.72], [0.304, 9.064, 8.266], [7.772, 4.903, 5.771], [2.709, 10.667, 4.944], [10.132, 0.558, 7.542], [6.812, 5.23, 0.693]], "O": [[7.321, 6.83, 3.678], [5.696, 6.946, 5.742], [1.296, 6.264, 1.577], [3.339, 1.073, 2.405], [0.583, 8.799, 5.523], [3.626, 3.046, 4.274], [9.662, 7.225, 6.491], [7.458, 4.091, 3.261], [4.289, 7.826, 7.937], [6.336, 1.072, 10.304], [2.127, 2.496, 6.131], [7.474, 2.156, 4.943], [3.847, 8.52, 4.42], [5.381, 0.964, 4.451], [1.924, 9.307, 10.453], [2.588, 1.283, 10.734], [2.942, 4.054, 8.406], [5.705, 0.011, 1.817], [0.948, 6.326, 7.943], [0.125, 0.029, 0.07], [4.348, 10.4, 10.764], [2.633, 7.394, 6.31], [7.828, 9.338, 6.847], [3.395, 4.154, 0.444], [4.894, 5.319, 8.682], [6.445, 3.563, 8.751], [1.613, 6.864, 4.009], [10.648, 4.702, 6.104], [10.367, 7.959, 2.926], [0.914, 2.721, 1.104], [2.98, 5.06, 5.9], [4.205, 6.373, 2.622], [5.409, 4.978, 4.393], [10.148, 6.87, 10.624], [2.904, 9.305, 2.222], [10.356, 5.356, 3.503], [7.368, 6.692, 8.026], [9.597, 4.453, 0.938], [4.809, 7.411, 0.366], [8.941, 10.598, 1.876], [5.775, 2.675, 1.896], [8.489, 10.411, 10.122], [4.365, 2.273, 9.353], [6.476, 9.468, 3.996], [5.285, 9.96, 6.541], [1.079, 2.033, 8.669], [0.585, 4.588, 10.004]], "Si": [[3.408, 3.46, 5.886], [6.698, 5.892, 4.914], [9.4, 0.316, 0.405], [0.379, 6.562, 2.863], [10.186, 2.885, 1.132], [10.01, 5.272, 10.393], [4.66, 3.638, 8.412]]}}, "structure_relaxed_by_dft": {"cubic_cell_side_angstrom": 10.82, "positions_angstrom": {"Hf": [[9.055, 5.42, 7.319], [3.156, 6.002, 0.831], [5.73, 2.908, 3.85], [0.67, 6.649, 5.94], [6.275, 8.237, 7.448], [5.2, 0.415, 8.485], [1.645, 9.157, 3.834], [9.838, 0.788, 3.547], [0.081, 2.48, 6.872], [2.05, 1.541, 4.122], [1.958, 10.718, 1.176], [3.318, 9.368, 6.489], [0.755, 7.659, 9.595], [4.597, 10.244, 3.389], [3.839, 6.508, 4.608], [3.877, 8.662, 9.795], [9.317, 3.82, 4.33], [8.252, 8.744, 3.153], [3.041, 6.099, 7.979], [8.592, 1.33, 8.669], [9.847, 9.43, 6.661], [4.582, 1.48, 0.595], [6.609, 9.921, 0.214], [7.59, 3.446, 1.362], [7.025, 0.025, 5.483], [1.982, 3.175, 10.085], [7.034, 3.036, 6.781], [1.184, 10.796, 8.933], [6.154, 6.744, 1.794], [6.812, 5.416, 9.518]], "N": [[2.661, 6.865, 9.832], [10.726, 2.17, 4.798], [5.897, 9.347, 9.175], [7.281, 8.356, 1.413], [9.302, 2.575, 2.573], [6.942, 1.05, 7.449], [0.836, 0.074, 2.974], [3.146, 10.431, 8.208], [8.982, 3.07, 7.499], [8.911, 10.211, 4.687], [8.769, 4.985, 9.299], [9.116, 1.991, 0.056], [4.844, 3.188, 6.717], [0.317, 9.055, 8.255], [7.769, 4.89, 5.754], [2.722, 10.653, 4.902], [10.13, 0.565, 7.548], [6.798, 5.203, 0.706]], "O": [[7.315, 6.826, 3.68], [5.685, 6.935, 5.744], [1.305, 6.245, 1.561], [3.335, 1.073, 2.378], [0.62, 8.773, 5.531], [3.643, 3.046, 4.244], [9.64, 7.221, 6.461], [7.441, 4.06, 3.238], [4.269, 7.819, 7.919], [6.308, 1.073, 10.271], [2.123, 2.481, 6.092], [7.475, 2.16, 4.935], [3.852, 8.506, 4.439], [5.383, 0.974, 4.438], [1.907, 9.279, 10.419], [2.558, 1.273, 10.673], [2.928, 4.058, 8.385], [5.724, 0.037, 1.823], [0.923, 6.323, 7.922], [0.128, 0.031, 0.08], [4.29, 10.36, 0.012], [2.622, 7.358, 6.286], [7.814, 9.324, 6.835], [3.417, 4.109, 0.439], [4.873, 5.326, 8.676], [6.43, 3.581, 8.729], [1.627, 6.834, 3.991], [10.621, 4.676, 6.102], [10.366, 7.948, 2.934], [0.929, 2.732, 1.103], [2.969, 5.04, 5.877], [4.175, 6.368, 2.608], [5.403, 4.979, 4.363], [10.089, 6.87, 10.626], [2.924, 9.265, 2.229], [10.342, 5.343, 3.513], [7.354, 6.686, 8.005], [9.579, 4.448, 0.963], [4.824, 7.35, 0.334], [8.913, 10.556, 1.876], [5.759, 2.662, 1.873], [8.468, 10.384, 10.095], [4.354, 2.285, 9.341], [6.462, 9.451, 3.997], [5.263, 9.959, 6.537], [1.086, 2.051, 8.639], [0.583, 4.61, 9.988]], "Si": [[3.408, 3.444, 5.857], [6.69, 5.887, 4.911], [9.38, 0.306, 0.407], [0.389, 6.539, 2.852], [10.175, 2.879, 1.151], [9.971, 5.265, 10.397], [4.643, 3.646, 8.4]]}}, "run_times": ["melt and quench on the learned potential PET-MAD-S 1.6 (with VASP's single points, to correct its pressure), 6 runs (99 to 102 atoms): 6,399 to 8,594 s each on 4 vCPUs (AMD EPYC).", "r²SCAN+rVV10 relaxation in VASP, 6 runs (99 to 102 atoms): 235 to 1,414 s each on 16 vCPUs (AMD EPYC, Intel Xeon).", "r²SCAN response to a field in VASP, 4 runs (99 to 102 atoms): 878 to 2,266 s each on 16 vCPUs (AMD EPYC, Intel Xeon).", "r²SCAN+rVV10 force constants in VASP, 4 runs (99 to 102 atoms): 305 to 805 s each on 16 vCPUs (AMD EPYC, Intel Xeon).", "r²SCAN+rVV10 elastic constants in VASP, 6 runs (99 to 102 atoms): 948 to 1,490 s each on 16 vCPUs (AMD EPYC, Intel Xeon).", "HSE06 levels in VASP, 4 runs (99 to 102 atoms): 159 to 312 s each on 16 vCPUs (AMD EPYC, Intel Xeon).", "r²SCAN optical spectrum in VASP, 4 runs (99 to 102 atoms): 412 to 781 s each on 16 vCPUs (AMD EPYC, Intel Xeon)."]}